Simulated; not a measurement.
{"formula": "Ca2EuTaO6", "space_group": "Pc", "property": "relaxed structure and formation energy", "method": {"name": "r²SCAN", "program": "dft", "known_error": "On oxides and halides in our tests, it missed measured formation enthalpies by 0.07 eV per atom and volumes by 1% on average. Its competing phases and elements may have used any of our builds. Put on one zero, their energies agreed within 0.13 meV per atom in nine of ten, but about one magnetic run in fifty ended in another state."}, "notes": ["A learned potential took the relaxation's first steps, and DFT finished it. No distortion of lower symmetry was looked for, except any that an order of spins or orbitals brings, so the crystal may be unstable against one.", "The values with spin–orbit coupling rest on a further run, with no atom moved and the spins started along c. All the others leave it out.", "The hull is built from a list of measured and predicted phases of these elements, in the same method. Most of those were relaxed by a learned potential and then loosely by DFT, which in a few left the potential's cell as it was.", "In our tests the cohesive energies of 22 transition metals missed by 0.4 eV per atom on average, and a compound carries its elements' errors in proportion.", "A label such as Ca1 counts that element's sites, in the structure's order.", "Our list of phases has no other structure of this formula, so none was compared.", "r²SCAN puts Eu's filled 4f levels too high, which narrows the gap of a compound of divalent Eu or closes it, and its volume can be 5% too small. It also binds trivalent Eu too weakly, by about 0.6 eV for each Eu atom beyond its usual error, in our test against measurement.", "Beside the open 4f shell of trivalent Ce, Eu or Yb, the gap in r²SCAN usually opens at the 4f levels, and was 4 to 8 times too narrow in our tests on five oxides.", "r²SCAN can choose the wrong magnetic order, or give one to a crystal that really has none."], "caution": "Some of these results are doubtful; see the notes after them.", "structure": {"cell": {"a": 5.584, "b": 5.866, "c": 9.789, "beta": 124.24}, "sites": [["Ca", "2a", 0, 0.1968, 0], ["Ca", "2a", 0.2291, 0.2463, 0.7461], ["Eu", "2a", 0.4505, 0.3131, 0.485], ["Ta", "2a", 0.73, 0.2432, 0.2486], ["O", "2a", 0.0839, 0.0684, 0.3117], ["O", "2a", 0.3921, 0.4222, 0.2016], ["O", "2a", 0.499, 0.044, 0.6752], ["O", "2a", 0.6236, 0.3107, 0.022], ["O", "2a", 0.8306, 0.186, 0.4781], ["O", "2a", 0.9903, 0.4811, 0.8279]], "relaxed_in": "r²SCAN", "before_relaxation": {"source": "a guess, made by putting other elements into another crystal's structure, and relaxing or resizing it with learned potentials", "space_group": "Pc", "cell": {"a": 5.594, "b": 5.875, "c": 9.827, "beta": 124.3}, "sites": [["Ca", "2a", 0, 0.1971, 0], ["Ca", "2a", 0.2324, 0.2516, 0.7483], ["Eu", "2a", 0.4583, 0.3047, 0.4841], ["Ta", "2a", 0.7338, 0.2411, 0.2501], ["O", "2a", 0.0856, 0.0632, 0.3143], ["O", "2a", 0.3948, 0.4099, 0.211], ["O", "2a", 0.5081, 0.0513, 0.6805], ["O", "2a", 0.622, 0.3101, 0.0247], ["O", "2a", 0.8365, 0.1839, 0.4817], ["O", "2a", 0.9939, 0.4856, 0.8318]]}}, "values": {"formation_energy_eV_per_atom": -3.278, "energy_above_hull_meV_per_atom": 14, "cohesive_energy_eV_per_atom": 6.41, "band_gap_eV": 0.61, "gap_is_direct": false, "least_direct_gap_eV": 0.66, "density_g_per_cm3": 6.38, "volume_Å3_per_atom": 13.25, "magnetic_order": "ferromagnetic", "kind_of_order_is_decided_in_this_method": false, "net_moment_μB_per_formula_unit": 6.0, "formation_energy_with_spin_orbit_eV_per_atom": -3.285, "band_gap_with_spin_orbit_eV": 0.57, "dimensions_of_bonding": 3, "is_polar": true, "nearest_neighbours_Å": {"Ta–O": 1.97, "Ca–O": 2.25, "Eu–O": 2.28}, "neighbours": {"Ca1": "8 O at 2.33 to 2.95 Å [1 more O at 3.43 Å]", "Ca2": "6 O at 2.25 to 2.36 Å [CaO₆ octahedron, angles 82 to 98°]", "Eu": "7 O at 2.28 to 2.79 Å [1 more O at 3.15 Å]", "Ta": "6 O (1 at 1.97, 3 at 1.99 and 2 at 2.01 Å) [TaO₆ octahedron, angles 85 to 94°]", "O1 and O3": "1 Ta at 1.99 Å, 3 Ca (1 at 2.25 to 2.31 and 2 at 2.65 to 2.95 Å) and 1 Eu at 2.28 to 2.34 Å", "O2": "1 Ta at 1.97 Å, 2 Ca at 2.29 and 2.36 Å and 2 Eu at 2.68 and 2.79 Å", "O4, O5 and O6": "1 Ta at 1.99 to 2.01 Å, 2 Ca at 2.32 to 2.40 Å and 1 Eu at 2.29 to 2.45 Å"}, "shortest_distances_of_other_pairs_Å": {"Ca–Eu": 3.23, "Ca–Ca": 3.28, "Ca–Ta": 3.29, "Eu–Ta": 3.35}, "lowest_mixture_of_other_formulas": [{"formula": "Ca4Ta2O9", "space_group": "P2_1/c", "share_of_atoms": 0.5, "formation_energy_eV_per_atom": -3.342, "structure_is_from": "the Materials Project"}, {"formula": "Eu3TaO7", "space_group": "Cmcm", "share_of_atoms": 0.367, "formation_energy_eV_per_atom": -3.252, "structure_is_by_analogy": true}, {"formula": "CaO", "space_group": "Fm-3m", "share_of_atoms": 0.133, "formation_energy_eV_per_atom": -3.219, "structure_is_from": "the Materials Project"}], "energy_above_that_mixture_meV_per_atom": 14}, "notes_on_the_results": {"notes": ["Through its 8 O, Ca1 shares faces with 1 Ca and 1 Ta, edges with 2 Ca, 3 Eu and 2 Ta, and corners with 5 Ca, 3 Eu and 1 Ta. Through its 6 O, Ca2 shares faces with 1 Ca and 1 Eu, edges with 2 Ca and 1 Eu, and corners with 1 Ca (Ca–O–Ca 111°), 2 Eu and 6 Ta. Through its 7 O, Eu shares a face with 1 Ca, edges with 4 Ca and 3 Ta, and corners with 5 Ca, 2 Eu and 1 Ta. Through its 6 O, Ta shares a face with 1 Ca, edges with 2 Ca and 3 Eu, and corners with 7 Ca and 1 Eu.", "The formation energy is relative to fcc Ca, distorted bcc Eu (antiferromagnetic in r²SCAN), bcc Ta and O₂ molecules.", "The relaxed crystal is itself among the listed phases, one built by analogy with a form of Ca₂NdTaO₆.", "Its Eu has a moment of about 6 μB, which marks it as trivalent, or nearly so. The real trivalent ion has no moment in its ground state, since its orbital moment, which is left out here, cancels its spin. r²SCAN also puts its one empty majority-spin 4f level at or just above the Fermi level, which closes any real gap or makes it far too narrow.", "The magnetic order is undecided, since the lowest states are too close to rank with confidence.", "The band gap is indirect, from the zone-boundary point k = (0.5, 0, 0) to the zone-boundary point k = (0.5, 0.5, 0). Both edges of the gap belong to the majority spin. The least direct gap within one spin lies at the zone-boundary point k = (0.5, 0.5, 0). Here k is in the reciprocal axes of the conventional cell."]}, "run_times": {"relaxation_and_ground_state": ["The learned potential PET-OMat, first guess at the structure, which DFT may not use (20 atoms): 12 s on 4 vCPUs (AMD EPYC).", "r²SCAN single point (20 atoms, 36 k-points, spin-polarised): 60 s on 4 vCPUs (Intel Xeon).", "r²SCAN single point, 20 runs (spin-polarised): from 10 s (20 atoms, 72 k-points, light settings) to 99 s (40 atoms, 36 k-points, light settings) on 16 vCPUs, summing to 15 min.", "r²SCAN relaxation (20 atoms, 72 k-points, spin-polarised, 6 steps): 56 s on 16 vCPUs (Intel Xeon).", "r²SCAN single point with band energies, 3 runs (20 atoms, spin-polarised): from 36 s (54 k-points, bands at 19 k-points) to 2.5 min (160 k-points, bands at 162 k-points) on 16 vCPUs (Intel Xeon), summing to 4.3 min.", "r²SCAN+SOC single point with band energies (20 atoms, 54 k-points, bands at 19 k-points): 63 s on 16 vCPUs (Intel Xeon).", "Together these used 5.8 vCPU-hours."]}}